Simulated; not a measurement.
{"formula": "Mg3MoN4", "space_group": "Pmn2_1", "property": "Seebeck coefficient against doping and temperature", "of": {"carriers": "electrons"}, "method": {"name": "Boltzmann equation at a constant relaxation time, on r²SCAN's bands with spin–orbit coupling", "program": "The DFT code and BoltzTraP2 26.3.1"}, "notes": ["BoltzTraP2 interpolated the bands from 186 k-points that symmetry leaves distinct, and misses further points near the edges by about 1 meV.", "Each mass is that of one parabolic band with as many electrons and the same conductivity or Seebeck coefficient.", "The values without an axis are for grains of all orientations side by side.", "While one sign of carrier conducts, the coefficient depends on how the relaxation time changes with energy, and not on its length. The second set of values has scattering in proportion to the density of states, which in doped crystals missed measurements by more, nearly always falling short, and sometimes had the wrong sign.", "Doping only moves the Fermi level in the static crystal's bands, which is crude at 10²¹ per cm³. Phonon drag and polarons are left out, and whether the crystal can be so doped or so heated isn't calculated.", "The remaining notes are on the crystal's structure and ground state.", "The gap in r²SCAN is typically 20 to 30% too narrow, by our tests."], "caution": "Some of these results are doubtful; see the notes after them.", "structure": {"cell": {"a": 6.726, "b": 5.816, "c": 5.229}, "sites": [["Mg", "2a", 0, 0.1612, 0], ["Mg", "4b", 0.2476, 0.3309, 0.4993], ["Mo", "2a", 0, 0.8293, 0.4906], ["N", "2a", 0, 0.1351, 0.5969], ["N", "2a", 0, 0.8266, 0.1381], ["N", "4b", 0.2305, 0.6774, 0.5976]], "relaxed_in": "r²SCAN", "starting_structure": "a calculated one from the Materials Project"}, "values": {"net_doping_per_cm3": [1e+18, 1e+19, 1e+20, 1e+21], "seebeck_coefficient_microvolt_per_K": {"300 K": [-745, -546, -350, -160], "600 K": [-805, -607, -408, -210], "900 K": [-829, -631, -432, -232]}, "seebeck_coefficient_with_scattering_by_density_of_states_microvolt_per_K": {"300 K": [-676, -479, -288, -125], "600 K": [-768, -570, -372, -180], "900 K": [-806, -608, -409, -212]}, "seebeck_coefficient_by_axis_microvolt_per_K": {"a": {"300 K": [-736, -538, -340, -147], "600 K": [-788, -589, -391, -191], "900 K": [-811, -612, -414, -213]}, "b": {"300 K": [-750, -552, -357, -187], "600 K": [-846, -648, -450, -254], "900 K": [-866, -667, -469, -269]}, "c": {"300 K": [-755, -557, -360, -169], "600 K": [-814, -616, -417, -218], "900 K": [-836, -638, -439, -239]}}, "conductivity_over_relaxation_time_1e18_per_ohm_m_s": {"300 K": [0.0074, 0.074, 0.74, 7.1], "600 K": [0.0061, 0.061, 0.61, 5.8], "900 K": [0.0048, 0.048, 0.48, 4.5]}, "conductivity_over_relaxation_time_by_axis_1e18_per_ohm_m_s": {"a": {"300 K": [0.012, 0.12, 1.1, 11], "600 K": [0.0084, 0.084, 0.84, 7.7], "900 K": [0.0061, 0.061, 0.61, 5.6]}, "b": {"300 K": [0.002, 0.02, 0.19, 1.8], "600 K": [0.002, 0.02, 0.2, 2.0], "900 K": [0.0019, 0.019, 0.19, 1.9]}, "c": {"300 K": [0.0088, 0.088, 0.88, 8.8], "600 K": [0.0078, 0.078, 0.78, 7.6], "900 K": [0.0064, 0.064, 0.64, 6.1]}}, "fermi_level_above_the_conduction_band_bottom_eV": {"300 K": [-0.15, -0.09, -0.03, 0.04], "600 K": [-0.37, -0.25, -0.13, 0.0], "900 K": [-0.6, -0.43, -0.25, -0.06]}, "conductivity_mass_in_electron_masses": {"300 K": [3.8, 3.8, 3.8, 4.0], "600 K": [4.6, 4.6, 4.7, 4.9], "900 K": [5.9, 5.9, 5.9, 6.2]}, "seebeck_mass_in_electron_masses": {"300 K": [7.0, 7.0, 7.0, 6.7], "600 K": [5.6, 5.6, 5.6, 5.2], "900 K": [4.5, 4.5, 4.5, 4.2]}, "highest_power_factor_over_relaxation_time_1e10_W_per_m_K2_s": {"300 K": 18, "600 K": 25, "900 K": 25}, "doping_at_that_power_factor_per_cm3": {"300 K": 9e+20, "600 K": 1e+21, "900 K": 1e+21}, "seebeck_coefficient_at_that_power_factor_microvolt_per_K": {"300 K": -166, "600 K": -210, "900 K": -232}, "gap_of_these_bands_eV": 3.44}, "ground_state": {"method": "r²SCAN", "program": "dft", "energy_above_hull_meV_per_atom": 0, "magnetic_order": "none"}, "notes_on_the_results": {"notes": ["The bands have a gap of 3.44 eV, against a gap of 3.45 eV without spin–orbit coupling.", "Within 0.3 eV of their bottom, the conduction bands have minima at the zone-boundary point k = (0.5, 0, 0.5) (one valley), at the zone-boundary point k = (0.5, 0.5, 0.5) (one valley, 0.01 eV higher), at the zone-boundary point k = (0.5, 0.5, 0.5) (one valley, 0.03 eV higher) and at the zone-boundary point k = (0.5, 0, 0.5) (one valley, 0.03 eV higher). Here k is in the reciprocal axes of the conventional cell. Valleys with a barrier of under 15 meV between them count as one.", "The highest power factor is sought among the dopings of 10¹⁷ to 10²¹ per cm³ that give the coefficient the carriers' own sign, and leave the Fermi level within 0.5 eV of the gap. At 600 and 900 K it is still rising at one of those limits.", "The remaining notes are on the crystal's structure and ground state.", "Learned potentials relaxed some other structures of this formula and put them higher, and DFT didn't calculate them, so one may still be lower."], "on_the_method": {"known_error": "In our only tests with gaps over 1 eV in r²SCAN, on three oxides and TiCoSb, whose gaps reach 2.2 eV, it fell short of all 14 measured coefficients, typically by a third."}}, "run_times": {"this_property": ["r²SCAN+SOC single point with band energies, 2 runs (16 atoms, 48 k-points): 31 s (bands at 26 k-points) and 1.7 min (bands at 45 k-points) on 4 vCPUs (AMD EPYC).", "r²SCAN+SOC single point with band energies (16 atoms, 48 k-points, bands at 155 k-points): 57 s on 16 vCPUs (Intel Xeon).", "BoltzTraP2, band interpolation and Boltzmann transport (16 atoms, 34 bands, 186 irreducible k-points): 11 s on 4 vCPUs (AMD EPYC).", "BoltzTraP2, band interpolation and search for valleys (16 atoms, 34 bands, 186 irreducible k-points): 4 s on 4 vCPUs (AMD EPYC).", "Together these used 25 vCPU-minutes."]}}